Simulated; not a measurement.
{"formula": "FeO2H", "space_group": "Cmcm", "property": "relaxed structure and formation energy", "method": {"name": "r²SCAN+U (U = 2.5 eV on Fe)", "program": "dft", "known_error": "On oxides and halides with a U in our tests, it missed measured formation enthalpies by 0.03 eV per atom and volumes by 1% on average. Its competing phases and elements may have used any of our builds. Put on one zero, their energies agreed within 0.13 meV per atom in nine of ten, but about one magnetic run in fifty ended in another state."}, "notes": ["A learned potential took the relaxation's first steps, and DFT finished it. No distortion of lower symmetry was looked for, except any that an order of spins or orbitals brings, so the crystal may be unstable against one.", "The hull is built from a list of measured and predicted phases of these elements, in the same method. Most of those were relaxed by a learned potential and then loosely by DFT, which in a few left the potential's cell as it was.", "The energies of the metals with a U, and of O₂, F₂ and Cl₂, each have a shift that is fitted to measured formation enthalpies.", "The formation energy leaves out zero-point energy, which matters with so much hydrogen.", "A label such as O1 counts that element's sites, in the structure's order.", "The formation energy is relative to Fe's fitted energy, O₂'s fitted energy and H₂ molecules.", "A real form can lie above another if it is made at high pressure or temperature. DFT can also misrank two forms, as r²SCAN puts rutile above anatase, and hcp Co above bcc.", "Its gap is called direct or indirect in the zone of the magnetic cell, which is twice as large as the crystal's primitive cell and folds its bands.", "In our tests on oxides, the gap in r²SCAN with a U missed measured ones by 0.5 eV on average, and was about as often too wide as too narrow.", "r²SCAN+U can choose the wrong magnetic order, or give one to a crystal that really has none."], "values": {"formation_energy_eV_per_atom": -1.428, "energy_above_hull_meV_per_atom": 60, "band_gap_eV": 2.28, "gap_is_direct": false, "least_direct_gap_eV": 2.34, "density_g_per_cm3": 4.19, "volume_Å3_per_atom": 8.8, "magnetic_order": "antiferromagnetic", "kind_of_order_is_decided_in_this_method": true, "net_moment_μB_per_formula_unit": 0.0, "dimensions_of_bonding": 3, "is_polar": false, "nearest_neighbours_Å": {"O–H": 1.21, "Fe–O": 1.98}, "neighbours": {"Fe": "6 O (2 at 1.98, 2 at 2.02 and 2 at 2.09 Å) [FeO₆ octahedron, angles 82 to 98°]", "O1": "4 Fe (2 at 1.98 and 2 at 2.09 Å)", "O2": "2 H at 1.21 Å (106° apart) and 2 Fe at 2.02 Å (Fe–O–Fe 98°)", "H": "2 O at 1.21 Å (180° apart)"}, "shortest_distances_of_other_pairs_Å": {"Fe–Fe": 3.07}, "lowest_mixture_of_other_formulas": [{"formula": "Fe2O3", "space_group": "R-3c", "share_of_atoms": 0.625, "formation_energy_eV_per_atom": -1.703, "structure_is_from": "the Materials Project"}, {"formula": "H2O", "space_group": "Cmc2_1", "share_of_atoms": 0.375, "formation_energy_eV_per_atom": -1.094, "structure_is_from": "the Materials Project"}], "energy_above_that_mixture_meV_per_atom": 46}, "measured": ["Measured: density 4.09 g/cm³ (γ, lepidocrocite).", "Measured: density 4.1 g/cm³ (lepidocrocite (gamma), from specific gravity).", "Measured: formation enthalpy -552 kJ/mol, or -1.43 eV/atom (lepidocrocite (γ)).", "Measured: formation enthalpy -549.6 kJ/mol (powder, 298.15 K, acid-solution calorimetry).", "Measured: formation enthalpy -549.6 kJ/mol, or -1.424 eV/atom (powder, 298.15 K, acid-solution calorimetry).", "Measured: volume 9.26 Å³/atom (diffraction)."], "structure": {"cell": {"a": 3.066, "b": 11.876, "c": 3.866}, "sites": [["Fe", "4c", 0, 0.3275, 0.25], ["O", "4c", 0, 0.7073, 0.25], ["O", "4c", 0, 0.9389, 0.25], ["H", "4a", 0, 0, 0]], "relaxed_in": "r²SCAN+U (U = 2.5 eV on Fe)", "before_relaxation": {"source": "a calculated one from the Materials Project", "space_group": "Cmcm", "cell": {"a": 3.096, "b": 12.006, "c": 3.91}, "sites": [["Fe", "4c", 0, 0.3272, 0.25], ["O", "4c", 0, 0.7078, 0.25], ["O", "4c", 0, 0.9389, 0.25], ["H", "4a", 0, 0, 0]]}}, "notes_on_the_results": {"notes": ["Through its 6 O, Fe shares edges with 6 Fe, and corners with 2 Fe (Fe–O–Fe 156°).", "The crystal lies 60 meV per atom above another structure of this formula, a measured one (COD 2211652) in space group Pnma. That structure has a formation energy of −1.488 eV per atom and 8.7 Å³ per atom, and is listed with 16 atoms in its primitive cell. On its own mesh of k-points, that structure's gap is 2.3 eV in r²SCAN+U (a full calculation may find another magnetic order, and a gap that differs by about 1 eV).", "The relaxed crystal is itself among the listed phases, one from the Materials Project, and the Materials Project or the COD lists a sample in its space group.", "Occupations of the d shells' natural orbitals, out of 1 for each spin, with U = 2.5 eV on Fe: Fe, majority 1.00 × 3, 0.99 × 2 and minority 0.28, 0.26, 0.10, 0.08, 0.07."]}, "run_times": {"relaxation_and_ground_state": ["r²SCAN+U single point, 3 runs (8 atoms, spin-polarised): from 8 s (120 k-points) to 14 s (560 k-points) on 4 vCPUs (Intel Xeon 6975P-C), summing to 31 s.", "r²SCAN+U relaxation (8 atoms, 120 k-points, spin-polarised, 7 steps): 13 s on 4 vCPUs (Intel Xeon 6975P-C).", "r²SCAN+U single point, 13 runs (light settings): from 6 s (8 atoms, 120 k-points) to 13 s (16 atoms, 81 k-points, spin-polarised) on 4 vCPUs (AMD EPYC), summing to 2.0 min.", "r²SCAN+U single point, 2 runs (16 atoms, spin-polarised): 5 s (96 k-points, light settings) and 12 s (288 k-points) on 16 vCPUs (AMD EPYC).", "r²SCAN+U relaxation (16 atoms, 81 k-points, spin-polarised, 6 steps): 7 s on 16 vCPUs (AMD EPYC).", "r²SCAN+U single point with band energies, 2 runs (16 atoms, 288 k-points, spin-polarised): 13 s (bands at 26 k-points) and 15 s (bands at 140 k-points) on 16 vCPUs (AMD EPYC).", "Together these used 25 vCPU-minutes."]}}